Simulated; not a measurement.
{"formula": "Mg3ZnSe4", "space_group": "P-43m", "property": "point defect", "of": {"defect": "Li on Zn's site"}, "method": {"name": "r²SCAN+rVV10 supercell at one k-point, searched from several starting structures in PBEsol, corrected for its size, and set against HSE06's band edges", "program": "VASP 6.6.1, with our DFT code for the band edges and the permittivity, and pydefect 0.10.1 for the correction", "known_error": "Twenty-four acceptors' levels were 0.26 eV from measured ones on average, and mostly too deep, and localised holes were up to 0.8 eV too deep; formation energies were 0.5 eV off for Schottky and Frenkel pairs, nearly all in halides, and a like calculation of neutral oxygen vacancies was 0.8 eV off."}, "notes": ["Charges from +1 to −1 were calculated, in a supercell of 48 atoms whose images lie 10.1 Å apart. There, at one mean-value k-point, away from Γ, VASP relaxed nine defect structures with PBEsol, and then, with r²SCAN+rVV10, the best at each charge that the defect held. A relaxation stops, often at its first step in the second functional, once it is predicted to gain under 4 meV more in the first or 8 meV in the second, and that gain is counted. One that runs out of steps may have up to 50 meV left. The size correction (after Kumagai and Oba) uses a static permittivity of 7.3.", "The remaining notes are on the crystal's structure and ground state.", "The gap in r²SCAN+rVV10 is typically 20 to 30% too narrow, by our tests."], "caution": "Some of these results are doubtful; see the notes after them.", "values": {"host_band_gap_eV": 3.25, "stable_charges": [0, -1], "further_charges_may_be_stable": true, "transition_levels": [{"charges": "0/-1", "above_valence_band_eV": 0.81, "below_conduction_band_eV": 2.44, "kind": "hole localised at the defect"}], "formation_energy_with_fermi_level_at_valence_band_top_eV": {"+1": 1.36, "0": 0.99, "-1": 1.8}, "formation_energy_with_fermi_level_in_mid_gap_eV": 0.18, "growth_for_these_energies": {"favours_the_defect": "most", "chemical_potentials_from_elements_at_0_K_eV": {"Li": -2.1, "Zn": -1.59}, "in_equilibrium_with": ["the phases into which the crystal would decompose, in its place", "solid MgSe from the Materials Project", "solid ZnSe from the Materials Project", "solid Li₂Se from the Materials Project", "solid MgSe₂ from the Materials Project"]}, "unpaired_electrons": {"0": 1, "-1": 0}, "capture_of_a_carrier": {"charge_before": 0, "captures": "electron", "zero_phonon_line_eV": 2.44, "relaxation_energy_eV": 0.73, "mean_phonon_energy_meV": 26, "huang_rhys_factor": 27.4, "classical_barrier_to_nonradiative_capture_eV": 1.01, "emission_peak_if_radiative_eV": 1.71, "emission_width_at_300_K_eV": 0.48}}, "structure": {"cell": {"a": 5.857}, "sites": [["Mg", "3c", 0, 0.5, 0.5], ["Zn", "1a", 0, 0, 0], ["Se", "4e", 0.2434, 0.2434, 0.2434]], "relaxed_in": "r²SCAN+rVV10", "starting_structure": "a calculated one from the Alexandria database"}, "ground_state": {"method": "r²SCAN+rVV10", "program": "our DFT code", "energy_above_hull_meV_per_atom": 31, "magnetic_order": "none"}, "notes_on_the_results": {"notes": ["Aligned by the mean electrostatic potential, HSE06's valence-band top lies 0.34 eV below r²SCAN+rVV10's, and its conduction-band bottom 0.13 eV above r²SCAN+rVV10's, whose gap is 2.78 eV with the supercell's settings. Unless it is said below, a deep level stays put while those edges move, so its depth changes by that edge's shift.", "At the level (0/−1) the hole is localised on a single Se (one with 1 Li and 3 Mg neighbours). Its energy is taken from the orbital that it empties, in the distorted cell with that orbital filled, since r²SCAN would spread it out, and moves with the valence-band top from r²SCAN to HSE06. It isn't known whether the defect can turn positive, since no starting structure put a second hole into the first one's distortion.", "At a charge of −1, it has 4 Se at 2.51 to 2.55 Å, where Zn had 4 Se at 2.47 Å. At a charge of 0 the defect has the localised hole. 74% of its orbital is on one Se. The Se's 3 bonds to Mg, of 2.51 Å, lengthen by 0.09 Å, and its bond to Li, of 2.53 Å, lengthens by 0.72 Å. The Se moves 0.44 Å relative to those neighbours.", "At a charge of +1 it or the atoms near it can rearrange, but the best such structure that was found misses being stable by 0.37 eV where it comes nearest: it has 4 Se at 2.43 to 2.59 Å, where Zn had 4 Se at 2.47 Å, and lies 0.6 Å off the site, and 2 Se atoms have moved 0.8 Å off their sites, and two Se have formed a bond of 2.44 Å.", "These energies put the crystal 31 meV per atom above its competing phases of other formulas, so it is taken as level with them, which narrows the chemical potentials' range or fixes them.", "At a charge of 0 the defect can capture an electron from the conduction-band bottom, which frees 2.44 eV. The atoms then move, by 4.2 amu^½ Å in mass-weighted distance, and give 0.73 eV to phonons, so the emission peaks at 1.71 eV. Of that relaxation, 0.14 eV is the correction for the cell's size, mostly for the ions' polarisation beyond it. The motion and its forces are only those within the cell. By the forces that set off that motion, the phonons' mean energy is 26 meV, and so the Huang–Rhys factor is 27. That makes the band 0.33 eV wide at half its height in the cold, and 0.48 eV at 300 K. The two states' parabolas cross 1.0 eV up, which is the classical barrier to capture without light. Any error in HSE06's gap passes into these energies. Stiff modes rule the phonons' mean energy, so the Huang–Rhys factor is a lower bound. In our tests in GaN, this method's emission peaks were 0.15 to 0.9 eV too low.", "With the Fermi level less than 1.45 eV below the conduction-band bottom its energy is below zero, so it would form until it had pushed the Fermi level back.", "Only the nearest neighbours are listed, so longer bonds may be left out. HSE06 often makes so wide a gap too narrow, by a few tenths of an eV or, in the widest, by over 2 eV, so levels may lie further from one edge or both than is given, and one just inside the true gap may be missed. The edges' error also passes into the formation energies of charged states, and of those with a shallow or localised carrier."]}, "run_times": {"this_property": ["Our DFT code, r²SCAN single point, 2 runs (8 atoms): 7 s (54 k-points) and 27 s (256 k-points) on 4 vCPUs.", "Our DFT code, r²SCAN single point with band energies, 3 runs (8 atoms): from 4 s (54 k-points, bands at 2 k-points) to 9 s (54 k-points, bands at 19 k-points) on 4 vCPUs, summing to 21 s.", "Our DFT code, HSE06 single point (8 atoms, 54 k-points): 9 s on 16 vCPUs (AMD EPYC).", "Our DFT code, r²SCAN DFPT Γ-point phonons, permittivity and Born charges with their ground state (8 atoms, 5×5×5 k-mesh, further k-points of its own for the field's response): 71 s on 4 vCPUs (Intel Xeon 6975P-C).", "pydefect, finite-size charge corrections, 14 runs: 2 to 3 s each on 4 vCPUs (AMD EPYC), summing to 34 s.", "Its runs, timed or not, include those on the perfect crystal, and any on an element, but not those behind its hull of competing phases."]}}